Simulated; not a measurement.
{"formula": "CaZrSb2", "space_group": "R-3m", "property": "plasma frequency and Fermi velocity", "method": {"name": "r²SCAN+rVV10", "program": "The DFT code and BoltzTraP2 26.3.1", "known_error": "In our tests on 28 metals, its plasma frequencies missed the measured ones by 13% in the median and were mostly too high, most of all in the magnets Fe and FeSn, at 1.7 and 2.6 times the measured."}, "notes": ["BoltzTraP2 interpolated the bands from 213 irreducible k-points. The sums over the Fermi surface are at 300 K, without spin–orbit coupling. The plasma frequency is Drude's, unscreened. All electrons are taken to have one mean free path λ, which isn't calculated. Correlations that make electrons heavier are left out."], "values": {"plasma_frequency_eV": 2.62, "rms_fermi_velocity_1e5_m_per_s": 6.12, "resistivity_times_mean_free_path_1e-16_ohm_m2": 45.1, "lowest_plasma_frequency_eV": 2.14, "highest_plasma_frequency_eV": 2.83, "resistivity_times_mean_free_path_along_best_axis_1e-16_ohm_m2": 38.9, "resistivity_times_mean_free_path_along_worst_axis_1e-16_ohm_m2": 66.4}, "structure": {"cell": {"a": 4.206, "c": 21.864}, "sites": [["Ca", "3a", 0, 0, 0], ["Zr", "3b", 0, 0, 0.5], ["Sb", "6c", 0, 0, 0.2427]], "relaxed_in": "r²SCAN+rVV10", "starting_structure": "a calculated one from the Alexandria database"}, "ground_state": {"method": "r²SCAN+rVV10", "program": "dft", "energy_above_hull_meV_per_atom": 0, "magnetic_order": "none"}, "notes_on_the_results": {"notes": ["The plasma frequency is 2.83 eV in the ab plane and 2.14 along c, with a root mean square of 2.62. On their own k-mesh, these sums have 0.20 states per eV and atom at the Fermi level.", "The resistivity times λ is 38.9 × 10⁻¹⁶ Ω m² in the ab plane and 66.4 along c, with a harmonic mean of 45.1."]}, "run_times": {"this_property": ["r²SCAN+rVV10 single point with band energies, 2 runs (4 atoms, 500 k-points): 14 s (bands at 98 k-points) and 15 s (bands at 213 k-points) on 4 vCPUs (AMD EPYC).", "r²SCAN+rVV10 single point with band energies (4 atoms, 500 k-points, bands at 320 k-points): 5 s on 16 vCPUs (AMD EPYC).", "BoltzTraP2, band interpolation and Boltzmann transport, 2 runs (4 atoms, 4 bands): 8 s (98 irreducible k-points) and 9 s (213 irreducible k-points) on 4 vCPUs (AMD EPYC).", "Together these used 4.4 vCPU-minutes."]}}